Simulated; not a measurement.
{"material": "amorphous Al₆₄P₂₅B₁₁ oxide", "family": "silicate glasses and oxynitrides", "design": {"base": "Al", "second": "P", "second_percent": 25, "third": "B", "third_percent": 11, "fourth": null, "fourth_percent": 0, "nitrogen": 0}, "nominal_atomic_percent": {"Al": 23.27, "B": 4.0, "O": 63.64, "P": 9.09}, "method": "One cell of this glass, which learned potentials quenched from the melt and DFT then relaxed. One cell's values scatter about the glass's. Springs kept the hot anions from pairing. So fast a quench leaves more disorder than a real glass has, and the composition may really crystallise or unmix. VASP then calculated the cells in r²SCAN+rVV10 at one k-point, without spin. A learned potential proposes how the ions follow a strain or a field, and directions in which it slides are pinned. That can leave one cell's modulus a fifth too high. The moduli are Voigt's averages, an upper bound. Neighbours are counted within 1.32 times the cation's usual distance to its three nearest anions, and their means are over the cations. The mean bond length averages each kind of bond's median. The formation energy is from the elements' crystals and molecules, with no correction. The electrons' responses are plain r²SCAN's. The spectrum is of independent electrons on a finer mesh, with the empty bands raised by HSE06's shift. Tauc's line is fitted where α is 30,000 to 200,000 per cm, and no gap is given where it ends well below the cells' lowest transitions. The index is at 633 nm, from ε∞ in a finite field, with that spectrum's dispersion.", "check_against_measurements": {"summary": "Against measurements on dense films and bulk glasses of oxides and oxynitrides, this method's mean error, and its root-mean-square error in a change, were: density 1% low and 5% (45 cases); Young's modulus 18% low and 21% (29 cases); index 1% high and 3% (34 cases); dielectric constant κ 3% low and 37% (76 cases); Tauc gap 13% low and 23% (31 cases, and 1 with no value). Over amorphous materials of all sorts, they were 1% high and 2% for 50 bond lengths, and 1% high and 13% for 53 coordination numbers. No formation energy or thermal conductivity was compared.", "properties": {"density": {"bar": "met", "least_change_taken_as_resolved": "12%"}, "Young's modulus": {"bar": "missed, with an error in a change of 21% (23% among films), against a bar of 11% and 64% for predicting no change", "least_change_taken_as_resolved": "26%"}, "refractive index": {"bar": "missed, with an error in a change of 4.1% among films, against a bar of 3.5% and 19% for predicting no change", "least_change_taken_as_resolved": "7%"}, "dielectric constant κ": {"bar": "missed, with an error in a change of 37% (45% among films), against a bar of 15% and 90% for predicting no change", "least_change_taken_as_resolved": "57%"}, "Tauc gap": {"bar": "missed, with an error in a change of 23%, against a bar of 9% and 39% for predicting no change", "least_change_taken_as_resolved": "26%"}, "mean bond length": {"bar": "missed, with an error in a change of 2.7% among films, against a bar of 2% and 22% for predicting no change", "least_change_taken_as_resolved": "4%"}, "mean coordination number": {"bar": "missed, with an error in a change of 13% (15% among films), against a bar of 10% and 69% for predicting no change", "least_change_taken_as_resolved": "17%"}}}, "atoms_in_the_cell": {"Al": 23, "B": 4, "O": 63, "P": 9}, "density_g_per_cm3": 2.662, "youngs_modulus_gpa": 78.785, "mean_coordination": 4.139, "mean_bond_length_angstrom": 1.689, "formation_energy_ev_per_atom": -2.924, "static_dielectric_constant": 6.243, "refractive_index": 1.559, "tauc_gap_ev": 6.767, "bulk_modulus_gpa": 57.503, "shear_modulus_gpa": 30.977, "electronic_dielectric_constant": 2.4, "hse06_gap_between_levels_at_gamma_ev": 5.999, "failures": [], "structure_from_the_learned_potential": {"cubic_cell_side_angstrom": 10.638, "positions_angstrom": {"Al": [[4.4, 5.691, 5.491], [9.969, 3.358, 8.924], [6.523, 8.192, 8.758], [8.627, 8.714, 4.028], [6.707, 9.594, 1.96], [9.355, 4.106, 3.562], [2.049, 10.619, 9.34], [9.506, 9.011, 1.569], [2.404, 3.49, 10.425], [0.279, 4.74, 5.707], [7.437, 4.972, 5.369], [9.606, 2.303, 5.878], [4.399, 10.545, 0.86], [4.616, 8.69, 6.507], [10.165, 0.886, 3.664], [4.75, 7.436, 0.834], [0.85, 10.485, 6.574], [6.671, 6.396, 3.126], [0.383, 6.715, 3.113], [5.871, 4.693, 0.383], [4.552, 3.566, 8.088], [4.621, 6.249, 8.449], [1.713, 2.654, 7.92]], "B": [[1.836, 6.158, 7.364], [4.636, 10.06, 8.803], [6.215, 2.067, 1.156], [0.899, 8.325, 10.164]], "O": [[5.968, 1.056, 5.604], [9.129, 4.856, 8.687], [10.251, 9.44, 7.259], [9.639, 7.687, 2.801], [5.171, 4.755, 9.4], [2.013, 9.401, 5.719], [3.032, 0.329, 1.826], [5.103, 9.027, 1.428], [8.079, 1.829, 6.713], [5.817, 2.396, 7.668], [7.973, 9.257, 0.855], [3.294, 2.204, 4.237], [2.822, 5.151, 0.122], [7.588, 6.772, 9.222], [10.625, 5.346, 4.068], [9.401, 10.076, 3.056], [1.291, 7.061, 6.325], [0.217, 8.843, 0.549], [9.567, 3.787, 1.801], [7.569, 2.289, 1.529], [0.783, 1.139, 2.505], [3.27, 2.818, 9.053], [9.284, 2.362, 4.038], [7.112, 8.124, 3.179], [0.961, 3.41, 9.47], [9.607, 7.08, 7.78], [5.352, 9.405, 5.129], [5.132, 7.346, 9.805], [3.993, 9.843, 7.63], [1.131, 3.291, 5.098], [9.205, 7.947, 5.532], [9.046, 2.664, 10.231], [6.556, 3.445, 5.516], [6.334, 0.118, 3.291], [1.496, 9.008, 9.193], [1.622, 0.805, 7.851], [1.143, 5.002, 7.237], [3.78, 10.557, 9.83], [5.48, 7.51, 7.413], [2.875, 6.504, 8.084], [3.592, 7.479, 5.513], [5.903, 9.8, 9.108], [5.391, 3.107, 0.955], [10.588, 0.769, 5.403], [7.851, 8.815, 7.591], [1.339, 0.829, 0.069], [4.688, 5.018, 7.057], [3.014, 7.392, 1.093], [1.119, 5.913, 1.769], [2.99, 2.979, 6.651], [9.212, 4.17, 5.662], [7.919, 5.189, 3.614], [7.609, 5.808, 6.925], [1.63, 7.679, 3.931], [3.128, 4.716, 4.81], [10.515, 2.652, 7.399], [7.628, 4.56, 0.446], [2.336, 2.698, 1.327], [5.675, 6.097, 1.615], [5.889, 0.767, 0.977], [7.808, 10.007, 5.114], [5.906, 5.977, 4.692], [1.116, 6.906, 10.145]], "P": [[9.171, 8.423, 6.996], [6.404, 10.434, 4.763], [2.012, 6.335, 0.629], [2.087, 7.938, 5.337], [8.479, 3.351, 0.833], [8.425, 6.07, 8.176], [1.863, 1.25, 1.462], [2.697, 3.219, 5.103], [6.652, 2.223, 6.412]]}}, "structure_relaxed_by_dft": {"cubic_cell_side_angstrom": 10.676, "positions_angstrom": {"Al": [[4.418, 5.732, 5.521], [10.019, 3.391, 8.945], [6.55, 8.203, 8.771], [8.657, 8.747, 4.044], [6.729, 9.613, 1.971], [9.382, 4.123, 3.58], [2.068, 10.639, 9.373], [9.552, 9.049, 1.59], [2.418, 3.488, 10.455], [0.259, 4.741, 5.733], [7.455, 4.989, 5.382], [9.63, 2.305, 5.902], [4.421, 10.581, 0.863], [4.637, 8.718, 6.532], [10.22, 0.891, 3.677], [4.781, 7.461, 0.823], [0.841, 10.521, 6.601], [6.693, 6.413, 3.135], [0.38, 6.74, 3.149], [5.883, 4.712, 0.377], [4.551, 3.579, 8.1], [4.636, 6.26, 8.477], [1.721, 2.633, 7.954]], "B": [[1.831, 6.19, 7.402], [4.656, 10.078, 8.837], [6.235, 2.08, 1.154], [0.905, 8.346, 10.212]], "O": [[6.005, 1.072, 5.587], [9.163, 4.878, 8.691], [10.286, 9.47, 7.287], [9.681, 7.721, 2.826], [5.17, 4.761, 9.433], [1.999, 9.448, 5.735], [3.055, 0.334, 1.83], [5.13, 9.057, 1.415], [8.091, 1.844, 6.72], [5.817, 2.413, 7.653], [8.017, 9.313, 0.887], [3.321, 2.261, 4.276], [2.799, 5.148, 0.141], [7.619, 6.788, 9.227], [10.651, 5.367, 4.098], [9.454, 10.11, 3.087], [1.309, 7.133, 6.387], [0.21, 8.86, 0.555], [9.57, 3.824, 1.815], [7.605, 2.298, 1.504], [0.799, 1.119, 2.506], [3.287, 2.813, 9.083], [9.345, 2.373, 4.045], [7.138, 8.144, 3.195], [0.977, 3.409, 9.488], [9.638, 7.107, 7.792], [5.368, 9.453, 5.167], [5.166, 7.353, 9.831], [4.005, 9.861, 7.663], [1.145, 3.317, 5.123], [9.24, 7.999, 5.552], [9.107, 2.713, 10.272], [6.581, 3.461, 5.517], [6.338, 0.091, 3.3], [1.516, 9.025, 9.241], [1.625, 0.792, 7.884], [1.11, 5.051, 7.252], [3.798, 10.579, 9.871], [5.497, 7.528, 7.433], [2.885, 6.495, 8.13], [3.597, 7.523, 5.549], [5.926, 9.807, 9.137], [5.415, 3.129, 0.964], [10.622, 0.775, 5.428], [7.88, 8.835, 7.609], [1.359, 0.802, 0.071], [4.715, 5.04, 7.079], [3.045, 7.404, 1.068], [1.146, 5.969, 1.806], [2.989, 3.017, 6.692], [9.231, 4.168, 5.673], [7.944, 5.21, 3.632], [7.651, 5.834, 6.927], [1.627, 7.693, 3.98], [3.132, 4.762, 4.861], [10.555, 2.666, 7.418], [7.64, 4.571, 0.428], [2.325, 2.689, 1.315], [5.701, 6.118, 1.613], [5.901, 0.779, 0.988], [7.822, 10.041, 5.121], [5.919, 5.998, 4.701], [1.123, 6.918, 10.202]], "P": [[9.206, 8.456, 7.021], [6.42, 10.466, 4.774], [2.023, 6.351, 0.643], [2.091, 7.981, 5.376], [8.505, 3.378, 0.828], [8.46, 6.091, 8.183], [1.874, 1.236, 1.462], [2.708, 3.264, 5.14], [6.666, 2.238, 6.41]]}}, "run_times": ["melt and quench on the learned potential PET-MAD-S 1.6, 6 runs (99 atoms): 6,746 to 7,135 s each on 4 vCPUs (AMD EPYC).", "r²SCAN+rVV10 relaxation in VASP, 6 runs (99 atoms): 159 to 394 s each on 16 vCPUs (AMD EPYC, Intel Xeon).", "r²SCAN response to a field in VASP, 4 runs (99 atoms): 501 to 1,699 s each on 16 vCPUs (AMD EPYC, Intel Xeon).", "r²SCAN+rVV10 force constants in VASP, 4 runs (99 atoms): 382 to 448 s each on 16 vCPUs (AMD EPYC, Intel Xeon).", "r²SCAN+rVV10 elastic constants in VASP, 5 runs (99 atoms): 501 to 1,023 s each on 16 vCPUs (AMD EPYC, Intel Xeon).", "HSE06 levels in VASP, 4 runs (99 atoms): 103 to 158 s each on 16 vCPUs (AMD EPYC, Intel Xeon).", "r²SCAN optical spectrum in VASP, 4 runs (99 atoms): 340 to 656 s each on 16 vCPUs (AMD EPYC).", "r²SCAN+rVV10 elastic constants in VASP, with no result: 601 s on 16 vCPUs (AMD EPYC)."]}